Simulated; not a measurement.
{"material": "amorphous Hf₆₂Si₃₈ oxynitride with 50% N", "nominal_atomic_percent": {"Hf": 23.85, "N": 30.77, "O": 30.77, "Si": 14.62}, "how_its_cells_were_made": "The learned potential PET-MAD-S 1.6 cooled 6 melts of about 102 atoms (starting temperature 4000 to 4500 K) at 89 to 99 K/ps, with its pressure corrected to DFT's, to 45% of their starting temperature, and then to 300 K in a few ps. VASP, in r²SCAN+rVV10 without spin, then relaxed each glass's atoms and volume at 0 K. Springs kept the hot anions from pairing. So fast a quench leaves more disorder than a real glass has, and the composition may really crystallise or unmix.", "cell": "Number 4 of 6. One cell's values scatter about the glass's.", "atoms_in_the_cell": {"Hf": 23, "N": 30, "O": 29, "Si": 14}, "structure": {"method": "A learned potential's quench, last relaxed in r²SCAN+rVV10 by our DFT code.", "cubic_cell_side_angstrom": 10.614, "positions_angstrom": {"Hf": [[1.8, 5.94, 8.83], [0.32, 1.47, 6.51], [7.73, 5.17, 0.83], [5.78, 10.61, 5.35], [4.05, 0.5, 8.1], [7.38, 0.96, 8.06], [6.9, 7.33, 6.92], [0.09, 4.38, 1.37], [2.56, 10.02, 4.94], [9.07, 9.69, 5.79], [6.63, 2.93, 5.98], [10.25, 0.22, 9.52], [7.47, 8.96, 10.6], [10.11, 3.75, 8.79], [0.17, 7.02, 3.24], [5.52, 2.47, 10.61], [3.23, 5.33, 1.06], [7.43, 8.02, 3.62], [9.39, 2.62, 3.97], [9.23, 6.86, 8.98], [9.59, 5.43, 6.09], [1.96, 2.05, 3.69], [9.91, 10.28, 2.8]], "N": [[8.17, 4.0, 4.89], [0.55, 8.55, 1.89], [3.13, 4.56, 8.09], [4.03, 9.61, 6.46], [2.18, 7.46, 7.08], [3.41, 8.6, 1.6], [7.95, 5.69, 7.83], [9.76, 7.92, 7.1], [6.41, 4.41, 10.06], [10.03, 0.77, 4.69], [0.02, 5.48, 7.89], [10.05, 1.06, 0.8], [9.35, 4.73, 10.33], [7.82, 6.53, 5.13], [3.78, 3.57, 0.22], [5.46, 1.29, 6.92], [0.5, 3.24, 3.12], [4.84, 6.92, 7.27], [4.14, 5.99, 2.82], [9.48, 8.61, 4.01], [7.81, 2.92, 8.0], [2.66, 7.88, 4.22], [0.66, 6.1, 5.05], [3.36, 6.69, 10.2], [7.1, 9.01, 5.52], [1.68, 0.08, 2.95], [5.73, 4.32, 7.19], [1.34, 4.16, 10.01], [3.73, 3.21, 3.56], [2.12, 1.36, 5.61]], "O": [[6.12, 1.89, 4.25], [2.96, 1.93, 8.85], [5.55, 0.82, 9.41], [8.15, 0.06, 9.68], [5.73, 4.59, 4.57], [9.67, 8.87, 10.17], [0.84, 9.52, 5.88], [8.77, 3.44, 1.96], [8.41, 1.16, 2.78], [7.4, 2.06, 0.38], [10.27, 3.3, 6.19], [7.63, 0.88, 5.95], [0.57, 7.03, 10.08], [5.38, 8.34, 3.54], [0.31, 1.9, 8.57], [3.81, 9.01, 8.98], [5.15, 1.66, 1.77], [7.97, 9.19, 1.93], [9.4, 0.24, 7.52], [3.45, 5.43, 5.47], [7.04, 5.89, 2.75], [1.01, 9.6, 8.39], [7.47, 8.32, 8.53], [1.55, 9.75, 0.11], [1.47, 5.72, 1.95], [4.18, 0.48, 3.96], [7.97, 6.98, 0.07], [9.57, 5.88, 2.25], [5.58, 8.5, 0.16]], "Si": [[6.95, 4.4, 8.44], [0.47, 8.44, 0.22], [3.96, 7.71, 3.05], [2.19, 6.7, 5.4], [8.66, 1.87, 1.31], [4.19, 4.79, 4.0], [3.76, 8.23, 7.45], [4.82, 1.89, 3.3], [1.99, 9.54, 1.76], [0.71, 8.55, 7.2], [4.02, 8.19, 10.56], [7.23, 5.24, 4.23], [2.83, 3.45, 9.43], [4.35, 5.26, 7.19]]}}, "density": {"method": "The volume that VASP's r²SCAN+rVV10 gave after the learned potential's quench.", "known_error": "It was 4% from the measured density (root mean square) in 45 oxide glasses and dense films.", "g_per_cm3": 7.47}, "thermal_conductivity": {"method": "Calculated by the harmonic theory of Allen and Feldman, in r²SCAN+rVV10 without spin, by our plane-wave PAW DFT code. That relaxed the cell's atoms again at its volume, to 0.003 eV/Å, and found its force constants by perturbation theory, at 500 eV and Γ. They were interpolated to 4×4×4 wavevectors, with the long-ranged forces of the Born charges. A mode's diffusivity sums its couplings to the others by the heat flux, and we gave that sum's delta function a Gaussian's standard deviation of 1.4 meV, which is four spacings of the lower half of the modes. The modes have Bose–Einstein statistics, and the structure is frozen at every temperature. Anharmonicity, the long free paths of sound waves, any electrons' heat and a film's interfaces are left out.", "known_error": "It usually reads low, and it failed its check on films. For about 55 bulk oxide glasses at room temperature, it gave a median 0.8 of the measured value, and 0.65 to 1.1 for eight in ten. About a quarter of those were measured as diffusivities, which we multiplied by our own heat capacities. For 19 oxide and nitride films the median was 0.8 too, but that range was 0.5 to 1.6, and it predicted the changes between one laboratory's films no better than assuming none. In–Zn and In–Ga–Zn oxides read 0.45 to 0.75, and no oxide of Hf or Zr could be checked. Other temperatures are nearly unchecked, and the cold values can be much lower still, as Si₃N₄'s was at 100 K.", "at_300_k_w_per_m_k": 0.696, "along_x_y_and_z_at_300_k_w_per_m_k": [0.65, 0.701, 0.736], "by_temperature_w_per_m_k": {"100 K": 0.328, "150 K": 0.457, "200 K": 0.559, "250 K": 0.637, "300 K": 0.696, "400 K": 0.774, "500 K": 0.82, "600 K": 0.848}}, "dielectric_response": {"method": "Perturbation theory in r²SCAN+rVV10 by our DFT code, on a shifted 2×2×2 mesh, with the ions' part from the harmonic modes at Γ. One soft mode can dominate that part in a cell.", "known_error": "These weren't themselves checked against measurements. In 356 oxide cells both constants were a median 2% above those of a method in VASP, whose static constant erred by about 25% against measured oxides. That one was 1.6 to 1.8 times too high for five of nine films with much La or Zr, and only 0.4 to 0.6 of the four highest measured constants, those of Nb₂O₅, SrTa₂O₆, LaLuO₃ and a bismuth borate.", "electronic_dielectric_constant": 4.88, "static_dielectric_constant": 16.8, "mean_born_charges_e": {"Hf": 4.64, "N": -2.86, "O": -2.39, "Si": 3.45}}, "run_times": ["r²SCAN+rVV10 relaxation, perturbation theory with a field and Allen–Feldman sums in our DFT code (96 atoms): 647 s on 16 vCPUs (AMD EPYC)."]}